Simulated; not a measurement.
{"material": "Zr₂Cu on AlN(10-10)", "family": "contacts to nitride semiconductors", "design": {"semiconductor": "AlN", "face": "(10-10)", "contact": "Zr2Cu"}, "name": "Zr₂Cu on AlN(10-10)", "semiconductor": "AlN", "semiconductor_face": "(10-10)", "contact": "Zr2Cu", "contact_structure": "relaxed from COD 1524981", "contact_space_group": "I4/mmm", "spin": "none, so any magnetic order is left out", "terminating_element": null, "segregated_element": null, "method": "Periodic cells of alternating semiconductor and contact, each with two interfaces and its own orientation of the contact, which takes the strain. The learned potential PET-MAD chose each cell's endings and arrangement. Our DFT code then relaxed all but the semiconductor's middle in r²SCAN (PAW, 480 eV). A barrier joins r²SCAN's Fermi level to the bulk's HSE06 band edges through the electrostatic potential in that middle, with spin–orbit coupling in the valence edge. It and the interface energy are means of the cell's two interfaces. The interface energy is against the bulk semiconductor and the strained contact, whose strain energy is the learned potential's, at the chemical potentials given, which are in the middle of any range that is left free, and against the pure element for any added atoms. That with no reservoir has each cell at the potentials that favour it least, of those that the two crystals allow. A relaxation has settled once its forces are under 0.12 eV/Å and the next step promises under 0.03 eV, or once they are under 0.35 eV/Å and two steps have gained under 0.03 eV.", "check_against_measurements": {"summary": "This method failed its comparison with measurements on such contacts. Against published electron barriers of 13 contacts on GaN and AlN, it was 1.16 eV off (root mean square), though studies of n-type and p-type layers differ by more than that among themselves. Within one study, the difference between two contacts was 1.00 eV off, which is worse than the 0.42 eV of predicting none. AlGaN₂, BN, most compounds and interface energies are unchecked. That comparison came before the search was made to favour stoichiometric faces, and a rerun of most of its cases was still worse than predicting none. The calculated gaps of GaN and AlN are 3.15 and 5.61 eV, against a measured 3.43 (Liu et al., MRS Proceedings) and 6.02 (Physical Review B 82, 075208, 2010). So these values are this method's, and aren't known to be a real contact's.", "properties": {}}, "notes": ["every interface is clean and at 0 K; the search lets the outer 3 to 4 Å of each crystal mix, which for a reactive metal can take up most or all of the contact, as that may be only 11 Å thick", "the search is short and can miss the lowest arrangement, and the barriers have no image lowering or band bending", "the k-mesh is shifted to leave out the zone's centre, so states at a band's very edge aren't sampled; a negative barrier means that the Fermi level lies in the band, and its size is rough", "VASP supplied the band edges' small steps from the k-mesh to the true extrema, and the spin–orbit shift", "in choosing the cells, any more or less N than a stoichiometric face has was priced at whichever end of the semiconductor's range of chemical potentials favours it least"], "electron_barrier_eV": 2.45, "hole_barrier_eV": 3.16, "hse06_band_gap_eV": 5.61, "interface_energy_J_per_m2": 1.41, "interface_energy_with_no_reservoir_J_per_m2": 1.55, "values_are": "means over the cells", "cells_without_a_result": 0, "barrier_standard_error_eV": 0.19, "barrier_standard_error_is": "from the 0.27 eV by which such a contact's cells usually scatter", "chemical_potentials_against_the_elements_eV": {"Al": -1.63, "N": -1.63, "Zr": -0.1, "Cu": -0.2}, "cells": [{"contact_face": "(001)", "contact_strains_percent": [3.0, -3.5], "area_angstrom2": 61.8, "formula": "Al78Cu18N79Zr36", "electron_barrier_eV": 2.46, "hole_barrier_eV": 3.15, "interface_energy_J_per_m2": 1.37, "rough_electron_barriers_at_the_semiconductors_upper_and_lower_faces_from_the_field_in_its_middle_eV": [2.56, 2.36], "k_mesh": [4, 4, 1], "largest_force_eV_per_angstrom": 0.104, "relaxation_settled": true, "thickest_mixed_layer_angstrom": 0.0, "contact_atoms": 54, "contact_atoms_over_3.6_angstrom_from_the_semiconductors": 31, "structure_from_the_learned_potential": {"lattice_angstrom": [[6.212, 0.0, 0.0], [0.0, 9.947, 0.0], [1.555, 4.788, 43.289]], "species": ["Cu", "Cu", "Cu", "Cu", "Cu", "Cu", "Zr", "Zr", "Zr", "Zr", "Zr", "Zr", "N", "N", "Al", "Al", "N", "N", "Al", "Al", "Al", "Al", "N", "N", "N", "N", "Al", "Al", "N", "N", "Al", "Al", "Al", "Al", "N", "N", "Al", "Al", "N", "N", "N", "N", "Al", "Al", "N", "N", "N", "N", "Al", "Al", "Al", "Al", "Al", "N", "Al", "N", "Al", "N", "Al", "N", "Al", "N", "Al", "N", "Al", "N", "Al", "N", "Al", "N", "Al", "N", "Al", "N", "Al", "N", "Al", "N", "Al", "N", "Al", "N", "Al", "N", "Al", "N", "Al", "N", "Al", "N", "Al", "N", "Al", "N", "Al", "N", "Al", "N", "Al", "N", "Al", "N", "Al", "N", "Al", "N", "Al", "N", "Al", "N", "Al", "N", "Al", "N", "Al", "N", "Al", "N", "Al", "N", "Al", "N", "Al", "N", "Al", "N", "Al", "N", "Al", "N", "Al", "N", "Al", "Al", "Al", "Al", "N", "N", "N", "N", "N", "N", "Al", "Al", "Al", "Al", "N", "N", "Al", "Al", "N", "N", "N", "N", "Al", "Al", "N", "N", "Al", "Al", "Al", "N", "Al", "N", "Al", "Al", "N", "N", "N", "Zr", "Zr", "Zr", "Zr", "Zr", "Zr", "Cu", "Cu", "Cu", "Cu", "Cu", "Cu", "Zr", "Zr", "Zr", "Zr", "Zr", "Zr", "Zr", "Zr", "Zr", "Zr", "Zr", "Zr", "Cu", "Cu", "Cu", "Cu", "Cu", "Cu", "Zr", "Zr", "Zr", "Zr", "Zr", "Zr", "Zr", "Zr", "Zr", "Zr", "Zr", "Zr"], "cartesian_positions_angstrom": [[0.032, 5.284, -16.548], [3.073, 5.282, -16.548], [6.084, 1.981, -16.265], [3.233, 1.981, -16.267], [0.125, 8.513, -16.018], [2.988, 8.518, -16.019], [1.554, 3.62, -14.787], [4.658, 6.779, -14.686], [1.553, 0.382, -14.459], [4.66, 3.931, -14.492], [4.659, 0.441, -14.458], [1.554, 6.41, -14.293], [-0.005, 5.13, -13.456], [3.113, 5.133, -13.454], [3.165, 8.367, -12.977], [6.156, 8.367, -12.978], [-0.001, 0.347, -12.883], [3.104, 0.347, -12.884], [3.056, 2.245, -12.851], [0.052, 2.244, -12.851], [-0.004, 4.933, -11.456], [3.108, 4.933, -11.455], [3.104, 3.035, -11.168], [0.001, 3.035, -11.168], [3.106, 8.122, -11.118], [6.208, 8.121, -11.118], [-0.001, 9.991, -10.997], [3.103, 9.992, -10.997], [1.551, 5.542, -10.512], [4.657, 5.54, -10.506], [1.551, 7.44, -10.338], [4.657, 7.436, -10.33], [4.658, 2.518, -10.25], [1.552, 2.522, -10.241], [1.551, 0.642, -10.207], [4.657, 0.64, -10.207], [4.658, 4.994, -8.595], [1.552, 4.997, -8.594], [1.552, 8.034, -8.532], [4.658, 8.034, -8.529], [4.658, 3.109, -8.501], [1.552, 3.112, -8.496], [1.552, 9.936, -8.436], [4.658, 9.937, -8.437], [-0.002, 5.57, -7.685], [3.105, 5.57, -7.685], [-0.001, 0.603, -7.59], [3.104, 0.603, -7.59], [-0.001, 7.46, -7.625], [3.105, 7.46, -7.625], [3.106, 2.512, -7.599], [-0.001, 2.512, -7.599], [3.106, 0.008, -5.803], [3.106, 8.055, -5.838], [3.106, 4.994, -5.845], [3.106, 3.096, -5.826], [6.212, 0.008, -5.803], [6.212, 8.056, -5.838], [6.212, 4.994, -5.845], [6.212, 3.096, -5.826], [1.553, 7.475, -4.931], [1.553, 5.576, -4.931], [1.553, 2.501, -4.931], [1.553, 0.602, -4.931], [4.659, 7.475, -4.931], [4.659, 5.576, -4.931], [4.659, 2.501, -4.931], [4.659, 0.602, -4.931], [4.659, 0.014, -3.138], [4.659, 8.062, -3.138], [4.659, 4.988, -3.138], [4.659, 3.089, -3.138], [1.553, 0.014, -3.138], [1.553, 8.062, -3.138], [1.553, 4.988, -3.138], [1.553, 3.089, -3.138], [3.106, 7.475, -2.242], [3.106, 5.576, -2.242], [3.106, 2.501, -2.242], [3.106, 0.602, -2.242], [6.212, 7.475, -2.242], [6.212, 5.576, -2.242], [6.212, 2.501, -2.242], [6.212, 0.602, -2.242], [6.212, 0.014, -0.448], [6.212, 8.062, -0.448], [6.212, 4.988, -0.448], [6.212, 3.089, -0.448], [3.106, 0.014, -0.448], [3.106, 8.062, -0.448], [3.106, 4.988, -0.448], [3.106, 3.089, -0.448], [4.659, 7.475, 0.448], [4.659, 5.576, 0.448], [4.659, 2.501, 0.448], [4.659, 0.602, 0.448], [1.553, 7.475, 0.448], [1.553, 5.576, 0.448], [1.553, 2.501, 0.448], [1.553, 0.602, 0.448], [1.553, 0.014, 2.242], [1.553, 8.062, 2.242], [1.553, 4.988, 2.242], [1.553, 3.089, 2.242], [4.659, 0.014, 2.242], [4.659, 8.062, 2.242], [4.659, 4.988, 2.242], [4.659, 3.089, 2.242], [6.212, 7.475, 3.138], [6.212, 5.576, 3.138], [6.212, 2.501, 3.138], [6.212, 0.602, 3.138], [3.106, 7.475, 3.138], [3.106, 5.576, 3.138], [3.106, 2.501, 3.138], [3.106, 0.602, 3.138], [3.106, 0.014, 4.931], [3.106, 8.062, 4.931], [3.106, 4.988, 4.931], [3.106, 3.089, 4.931], [6.212, 0.014, 4.931], [6.212, 8.062, 4.931], [6.212, 4.988, 4.931], [6.212, 3.089, 4.931], [1.553, 7.472, 5.818], [1.553, 5.574, 5.842], [1.553, 2.503, 5.822], [1.553, 0.605, 5.828], [4.659, 7.473, 5.823], [4.658, 5.575, 5.844], [4.659, 2.503, 5.823], [4.659, 0.604, 5.829], [4.66, 9.958, 7.603], [1.554, 9.961, 7.602], [1.554, 4.983, 7.626], [4.66, 4.986, 7.629], [1.554, 8.061, 7.622], [1.554, 3.088, 7.632], [4.66, 3.09, 7.633], [4.66, 8.056, 7.634], [3.108, 0.603, 8.502], [6.211, 0.603, 8.503], [3.098, 7.463, 8.503], [6.213, 2.5, 8.51], [0.01, 7.463, 8.503], [3.107, 2.5, 8.51], [3.103, 5.569, 8.55], [0.004, 5.569, 8.55], [3.106, 9.957, 10.265], [0.004, 9.957, 10.266], [3.096, 8.057, 10.32], [0.014, 8.057, 10.32], [0.003, 3.09, 10.332], [3.108, 3.09, 10.332], [0.007, 4.982, 10.334], [3.103, 4.982, 10.335], [1.555, 0.615, 11.137], [4.66, 0.602, 11.153], [4.661, 7.454, 11.156], [1.556, 2.505, 11.212], [4.662, 2.513, 11.223], [4.66, 5.57, 11.237], [1.554, 7.497, 11.259], [1.554, 5.585, 11.282], [1.56, 9.925, 12.903], [4.66, 9.905, 12.905], [4.662, 7.931, 12.956], [1.552, 2.994, 13.058], [4.66, 3.063, 13.058], [4.66, 5.217, 13.351], [1.552, 5.157, 13.377], [3.116, 2.216, 14.23], [6.205, 2.204, 14.229], [3.097, 8.034, 14.367], [0.017, 8.049, 14.364], [4.649, 0.142, 15.631], [1.565, 0.193, 15.639], [1.543, 6.372, 15.946], [4.676, 6.43, 15.992], [1.544, 3.59, 16.142], [4.676, 3.61, 16.146], [6.217, 8.41, 17.537], [6.221, 5.106, 17.779], [6.211, 1.735, 17.551], [3.106, 8.409, 17.536], [3.105, 5.107, 17.758], [3.111, 1.741, 17.55], [4.664, 0.086, 19.753], [4.663, 6.838, 19.794], [4.662, 3.355, 19.78], [1.559, 0.087, 19.755], [1.56, 6.84, 19.805], [1.559, 3.355, 19.782], [3.11, 1.737, 21.505], [3.115, 8.416, 21.606], [3.115, 5.101, 21.336], [6.213, 1.736, 21.514], [6.209, 8.427, 21.596], [6.21, 5.096, 21.329], [4.659, 0.139, 23.21], [4.672, 6.664, 23.19], [4.656, 3.472, 23.159], [1.56, 0.137, 23.207], [1.547, 6.664, 23.189], [1.563, 3.472, 23.158], [3.11, 1.865, 25.377], [3.109, 8.339, 25.243], [3.111, 5.09, 25.433], [6.217, 1.838, 25.292], [6.215, 8.374, 25.318], [6.218, 4.973, 25.436]]}, "structure_relaxed_in_r2scan": {"lattice_angstrom": [[6.212, 0.0, 0.0], [0.0, 9.947, 0.0], [1.552, 4.812, 43.38]], "species": ["Cu", "Cu", "Cu", "Cu", "Cu", "Cu", "Zr", "Zr", "Zr", "Zr", "Zr", "Zr", "N", "N", "Al", "Al", "N", "N", "Al", "Al", "Al", "Al", "N", "N", "N", "N", "Al", "Al", "N", "N", "Al", "Al", "Al", "Al", "N", "N", "Al", "Al", "N", "N", "N", "N", "Al", "Al", "N", "N", "N", "N", "Al", "Al", "Al", "Al", "Al", "N", "Al", "N", "Al", "N", "Al", "N", "Al", "N", "Al", "N", "Al", "N", "Al", "N", "Al", "N", "Al", "N", "Al", "N", "Al", "N", "Al", "N", "Al", "N", "Al", "N", "Al", "N", "Al", "N", "Al", "N", "Al", "N", "Al", "N", "Al", "N", "Al", "N", "Al", "N", "Al", "N", "Al", "N", "Al", "N", "Al", "N", "Al", "N", "Al", "N", "Al", "N", "Al", "N", "Al", "N", "Al", "N", "Al", "N", "Al", "N", "Al", "N", "Al", "N", "Al", "N", "Al", "N", "Al", "N", "Al", "Al", "Al", "Al", "N", "N", "N", "N", "N", "N", "Al", "Al", "Al", "Al", "N", "N", "Al", "Al", "N", "N", "N", "N", "Al", "Al", "N", "N", "Al", "Al", "Al", "N", "Al", "N", "Al", "Al", "N", "N", "N", "Zr", "Zr", "Zr", "Zr", "Zr", "Zr", "Cu", "Cu", "Cu", "Cu", "Cu", "Cu", "Zr", "Zr", "Zr", "Zr", "Zr", "Zr", "Zr", "Zr", "Zr", "Zr", "Zr", "Zr", "Cu", "Cu", "Cu", "Cu", "Cu", "Cu", "Zr", "Zr", "Zr", "Zr", "Zr", "Zr", "Zr", "Zr", "Zr", "Zr", "Zr", "Zr"], "cartesian_positions_angstrom": [[-0.002, 5.315, -16.557], [3.108, 5.314, -16.558], [6.223, 2.073, -16.172], [3.096, 2.071, -16.174], [0.014, 8.447, -15.973], [3.092, 8.448, -15.974], [1.554, 3.803, -14.58], [4.658, 6.587, -14.391], [1.553, 0.41, -14.501], [4.66, 3.799, -14.606], [4.659, 0.384, -14.519], [1.554, 6.589, -14.403], [0.001, 5.162, -13.437], [3.104, 5.164, -13.438], [3.105, 8.388, -12.97], [6.213, 8.388, -12.97], [0.001, 0.341, -12.852], [3.105, 0.341, -12.852], [3.118, 2.212, -12.887], [-0.011, 2.212, -12.887], [-0.0, 4.937, -11.471], [3.106, 4.937, -11.471], [3.106, 3.035, -11.193], [-0.0, 3.035, -11.193], [3.107, 8.134, -11.096], [6.211, 8.134, -11.097], [0.0, 10.0, -10.992], [3.106, 10.0, -10.991], [1.553, 5.544, -10.494], [4.659, 5.544, -10.494], [1.553, 7.445, -10.34], [4.659, 7.444, -10.338], [4.659, 2.53, -10.27], [1.553, 2.53, -10.271], [1.553, 0.654, -10.191], [4.659, 0.654, -10.19], [4.659, 5.001, -8.613], [1.553, 5.002, -8.613], [1.553, 8.039, -8.516], [4.659, 8.039, -8.516], [4.659, 3.116, -8.502], [1.553, 3.117, -8.503], [1.553, 9.941, -8.444], [4.659, 9.941, -8.444], [-0.0, 5.57, -7.68], [3.106, 5.57, -7.68], [-0.0, 0.605, -7.584], [3.106, 0.605, -7.584], [0.0, 7.46, -7.627], [3.106, 7.46, -7.627], [3.106, 2.515, -7.612], [0.0, 2.515, -7.612], [3.106, 0.009, -5.807], [3.106, 8.058, -5.831], [3.106, 4.994, -5.853], [3.106, 3.096, -5.826], [6.212, 0.009, -5.808], [6.212, 8.058, -5.831], [6.212, 4.994, -5.853], [6.212, 3.096, -5.826], [1.553, 7.475, -4.931], [1.553, 5.576, -4.931], [1.553, 2.501, -4.931], [1.553, 0.602, -4.931], [4.659, 7.475, -4.931], [4.659, 5.576, -4.931], [4.659, 2.501, -4.931], [4.659, 0.602, -4.931], [4.659, 0.014, -3.138], [4.659, 8.062, -3.138], [4.659, 4.988, -3.138], [4.659, 3.089, -3.138], [1.553, 0.014, -3.138], [1.553, 8.062, -3.138], [1.553, 4.988, -3.138], [1.553, 3.089, -3.138], [3.106, 7.475, -2.242], [3.106, 5.576, -2.242], [3.106, 2.501, -2.242], [3.106, 0.602, -2.242], [6.212, 7.475, -2.242], [6.212, 5.576, -2.242], [6.212, 2.501, -2.242], [6.212, 0.602, -2.242], [6.212, 0.014, -0.448], [6.212, 8.062, -0.448], [6.212, 4.988, -0.448], [6.212, 3.089, -0.448], [3.106, 0.014, -0.448], [3.106, 8.062, -0.448], [3.106, 4.988, -0.448], [3.106, 3.089, -0.448], [4.659, 7.475, 0.448], [4.659, 5.576, 0.448], [4.659, 2.501, 0.448], [4.659, 0.602, 0.448], [1.553, 7.475, 0.448], [1.553, 5.576, 0.448], [1.553, 2.501, 0.448], [1.553, 0.602, 0.448], [1.553, 0.014, 2.242], [1.553, 8.062, 2.242], [1.553, 4.988, 2.242], [1.553, 3.089, 2.242], [4.659, 0.014, 2.242], [4.659, 8.062, 2.242], [4.659, 4.988, 2.242], [4.659, 3.089, 2.242], [6.212, 7.475, 3.138], [6.212, 5.576, 3.138], [6.212, 2.501, 3.138], [6.212, 0.602, 3.138], [3.106, 7.475, 3.138], [3.106, 5.576, 3.138], [3.106, 2.501, 3.138], [3.106, 0.602, 3.138], [3.106, 0.014, 4.931], [3.106, 8.062, 4.931], [3.106, 4.988, 4.931], [3.106, 3.089, 4.931], [6.212, 0.014, 4.931], [6.212, 8.062, 4.931], [6.212, 4.988, 4.931], [6.212, 3.089, 4.931], [1.553, 7.472, 5.828], [1.553, 5.574, 5.836], [1.553, 2.502, 5.828], [1.553, 0.604, 5.822], [4.659, 7.473, 5.834], [4.659, 5.574, 5.838], [4.659, 2.502, 5.83], [4.659, 0.602, 5.824], [4.659, 9.958, 7.613], [1.553, 9.961, 7.61], [1.553, 4.987, 7.636], [4.659, 4.991, 7.641], [1.553, 8.061, 7.619], [1.553, 3.091, 7.62], [4.659, 3.093, 7.623], [4.659, 8.058, 7.632], [3.105, 0.604, 8.498], [6.212, 0.604, 8.499], [3.096, 7.468, 8.527], [6.213, 2.504, 8.517], [0.01, 7.468, 8.527], [3.105, 2.505, 8.517], [3.102, 5.573, 8.547], [0.004, 5.573, 8.547], [3.102, 9.954, 10.281], [0.004, 9.954, 10.283], [3.09, 8.06, 10.319], [0.015, 8.06, 10.319], [0.003, 3.102, 10.311], [3.104, 3.102, 10.311], [0.004, 4.992, 10.358], [3.102, 4.992, 10.358], [1.553, 0.628, 11.139], [4.659, 0.614, 11.14], [4.658, 7.459, 11.174], [1.553, 2.516, 11.2], [4.659, 2.516, 11.199], [4.659, 5.577, 11.24], [1.553, 7.493, 11.304], [1.553, 5.582, 11.276], [1.558, 9.974, 12.942], [4.654, 9.934, 12.914], [4.657, 7.992, 12.945], [1.553, 3.024, 13.026], [4.66, 3.055, 13.008], [4.661, 5.254, 13.382], [1.553, 5.194, 13.406], [3.116, 2.238, 14.174], [6.203, 2.232, 14.172], [3.079, 8.01, 14.381], [0.028, 8.023, 14.372], [4.649, 0.161, 15.616], [1.562, 0.265, 15.625], [1.531, 6.345, 15.93], [4.674, 6.446, 15.972], [1.543, 3.611, 16.145], [4.667, 3.654, 16.118], [6.216, 8.433, 17.551], [6.212, 5.152, 17.792], [6.206, 1.74, 17.538], [3.098, 8.432, 17.55], [3.102, 5.156, 17.774], [3.109, 1.746, 17.536], [4.656, 0.13, 19.75], [4.655, 6.897, 19.844], [4.657, 3.363, 19.801], [1.552, 0.13, 19.752], [1.552, 6.895, 19.851], [1.553, 3.365, 19.791], [3.116, 1.76, 21.579], [3.111, 8.55, 21.663], [3.108, 5.091, 21.337], [6.199, 1.748, 21.563], [6.203, 8.536, 21.668], [6.207, 5.112, 21.332], [4.659, 0.212, 23.325], [4.657, 6.71, 23.221], [4.659, 3.543, 23.234], [1.549, 0.216, 23.32], [1.553, 6.713, 23.219], [1.549, 3.546, 23.229], [3.103, 1.916, 25.442], [3.104, 8.365, 25.359], [3.104, 5.095, 25.473], [6.21, 1.96, 25.462], [6.211, 8.405, 25.352], [6.211, 5.146, 25.468]]}}, {"contact_face": "(101)", "contact_strains_percent": [6.7, 3.0], "area_angstrom2": 61.8, "formula": "Al79Cu12N79Zr29", "electron_barrier_eV": 2.44, "hole_barrier_eV": 3.17, "interface_energy_J_per_m2": 1.46, "rough_electron_barriers_at_the_semiconductors_upper_and_lower_faces_from_the_field_in_its_middle_eV": [2.33, 2.55], "k_mesh": [4, 4, 1], "largest_force_eV_per_angstrom": 0.07, "relaxation_settled": true, "thickest_mixed_layer_angstrom": 0.0, "contact_atoms": 41, "contact_atoms_over_3.6_angstrom_from_the_semiconductors": 22, "structure_from_the_learned_potential": {"lattice_angstrom": [[6.212, 4.974, 0.0], [-6.212, 4.974, 0.0], [1.094, -1.361, 40.515]], "species": ["Zr", "Zr", "Zr", "Cu", "Cu", "Cu", "Zr", "Zr", "Zr", "Zr", "Zr", "Zr", "N", "N", "N", "Al", "Al", "Al", "N", "Al", "Al", "Al", "Al", "N", "N", "N", "N", "N", "N", "N", "Al", "Al", "Al", "Al", "Al", "Al", "Al", "N", "Al", "N", "N", "N", "N", "N", "N", "N", "Al", "Al", "Al", "Al", "Al", "N", "Al", "N", "Al", "N", "Al", "N", "Al", "N", "Al", "N", "Al", "N", "Al", "N", "Al", "N", "Al", "N", "Al", "N", "Al", "N", "Al", "N", "Al", "N", "Al", "N", "Al", "N", "Al", "N", "Al", "N", "Al", "N", "Al", "N", "Al", "N", "Al", "N", "Al", "N", "Al", "N", "Al", "N", "Al", "N", "Al", "N", "Al", "N", "Al", "N", "Al", "N", "Al", "N", "Al", "N", "Al", "N", "Al", "N", "Al", "N", "Al", "N", "Al", "N", "Al", "N", "Al", "N", "Al", "N", "Al", "Al", "Al", "Al", "N", "N", "N", "N", "Al", "Al", "N", "N", "Al", "N", "N", "Al", "Al", "Al", "N", "Al", "N", "N", "Al", "N", "Al", "Al", "N", "N", "N", "Al", "N", "Al", "N", "N", "Al", "Al", "Al", "N", "N", "Al", "Zr", "Zr", "Zr", "Zr", "Cu", "Cu", "Zr", "Cu", "Zr", "Zr", "Zr", "Zr", "Zr", "Zr", "Cu", "Cu", "Cu", "Zr", "Zr", "Zr", "Zr", "Zr", "Zr", "Cu", "Cu", "Cu", "Zr", "Zr", "Zr"], "cartesian_positions_angstrom": [[-0.819, 1.077, -17.094], [-0.7, 4.565, -17.095], [-0.461, 7.791, -16.461], [-2.784, 6.395, -16.125], [3.343, 4.095, -16.125], [-2.822, 2.716, -15.766], [0.89, 2.674, -15.403], [-4.562, 4.679, -14.438], [1.542, 5.629, -14.477], [4.873, 5.316, -14.18], [-1.446, 4.724, -14.129], [3.067, 2.622, -13.344], [-3.133, 5.503, -13.058], [-0.009, 5.727, -13.026], [3.095, 5.465, -13.034], [-0.049, 7.665, -13.044], [3.159, 7.423, -12.99], [0.042, 2.371, -12.849], [3.092, 3.081, -11.247], [-3.118, 4.976, -11.233], [0.011, 5.04, -11.229], [-0.007, 9.942, -11.226], [3.103, 4.98, -11.203], [-3.096, 3.07, -11.213], [-0.007, 8.059, -11.183], [0.011, 3.129, -11.159], [-1.568, 5.57, -10.338], [-4.665, 5.57, -10.336], [1.559, 5.576, -10.324], [4.658, 5.57, -10.322], [-1.566, 7.462, -10.312], [1.554, 7.467, -10.307], [1.562, 2.494, -10.286], [-1.55, 2.496, -10.288], [-1.556, 4.983, -8.516], [-4.662, 4.978, -8.511], [1.553, 4.982, -8.508], [-1.56, 8.052, -8.533], [4.659, 4.975, -8.505], [1.555, 8.056, -8.53], [1.557, 3.084, -8.519], [-1.555, 3.086, -8.52], [-0.002, 5.572, -7.633], [-3.11, 5.57, -7.632], [-0.002, 0.598, -7.63], [3.105, 5.571, -7.628], [-0.001, 7.469, -7.622], [-0.001, 2.497, -7.613], [3.105, 7.47, -7.613], [-3.105, 7.468, -7.611], [-0.0, 4.988, -5.823], [0.0, 3.089, -5.835], [-3.106, 4.987, -5.823], [-3.106, 3.088, -5.834], [3.106, 4.987, -5.821], [3.106, 3.088, -5.834], [0.0, 0.013, -5.822], [-0.0, 8.061, -5.84], [-1.553, 2.501, -4.931], [4.659, 5.576, -4.931], [1.553, 7.475, -4.931], [1.553, 5.576, -4.931], [1.553, 2.501, -4.931], [-4.659, 5.576, -4.931], [-1.553, 7.475, -4.931], [-1.553, 5.576, -4.931], [1.553, 4.988, -3.138], [1.553, 3.089, -3.138], [-1.553, 4.988, -3.138], [-1.553, 3.089, -3.138], [4.659, 4.988, -3.138], [-1.553, 8.062, -3.138], [-4.659, 4.988, -3.138], [1.553, 8.062, -3.138], [0.0, 2.501, -2.242], [0.0, 0.602, -2.242], [-3.106, 2.501, -2.242], [3.106, 5.576, -2.242], [3.106, 2.501, -2.242], [-3.106, 5.576, -2.242], [0.0, 7.475, -2.242], [0.0, 5.576, -2.242], [3.106, 4.988, -0.448], [3.106, 3.089, -0.448], [0.0, 4.988, -0.448], [0.0, 3.089, -0.448], [0.0, 0.014, -0.448], [0.0, 8.062, -0.448], [-3.106, 4.988, -0.448], [-3.106, 3.089, -0.448], [1.553, 2.501, 0.448], [-4.659, 5.576, 0.448], [-1.553, 2.501, 0.448], [4.659, 5.576, 0.448], [-1.553, 7.475, 0.448], [-1.553, 5.576, 0.448], [1.553, 7.475, 0.448], [1.553, 5.576, 0.448], [4.659, 4.988, 2.242], [-1.553, 8.062, 2.242], [1.553, 4.988, 2.242], [1.553, 3.089, 2.242], [-4.659, 4.988, 2.242], [1.553, 8.062, 2.242], [-1.553, 4.988, 2.242], [-1.553, 3.089, 2.242], [3.106, 2.501, 3.138], [-3.106, 5.576, 3.138], [0.0, 2.501, 3.138], [0.0, 0.602, 3.138], [0.0, 7.475, 3.138], [0.0, 5.576, 3.138], [-3.106, 2.501, 3.138], [3.106, 5.576, 3.138], [0.0, 0.014, 4.931], [0.0, 8.062, 4.931], [3.106, 4.988, 4.931], [3.106, 3.089, 4.931], [-3.106, 4.988, 4.931], [-3.106, 3.089, 4.931], [0.0, 4.988, 4.931], [0.0, 3.089, 4.931], [-1.551, 7.475, 5.821], [-1.553, 5.576, 5.837], [1.554, 2.5, 5.819], [-4.659, 5.576, 5.839], [1.552, 7.474, 5.821], [1.553, 5.575, 5.838], [-1.553, 2.5, 5.818], [4.659, 5.575, 5.838], [-1.552, 4.984, 7.618], [4.66, 4.985, 7.622], [1.553, 4.986, 7.621], [-4.658, 4.986, 7.624], [-1.547, 8.061, 7.624], [1.55, 8.062, 7.623], [-1.555, 3.085, 7.621], [1.556, 3.087, 7.622], [0.0, 2.495, 8.492], [3.099, 7.47, 8.496], [3.106, 5.573, 8.537], [-3.101, 5.573, 8.537], [-3.098, 7.471, 8.496], [-0.001, 0.597, 8.544], [-0.001, 5.575, 8.538], [0.003, 7.474, 8.512], [3.105, 4.979, 10.316], [-3.097, 4.978, 10.315], [-0.001, 3.085, 10.297], [0.001, 9.948, 10.326], [-3.118, 3.085, 10.3], [3.122, 3.086, 10.301], [-0.001, 4.986, 10.312], [0.002, 8.058, 10.329], [1.569, 2.486, 11.142], [-1.572, 2.484, 11.144], [-4.647, 5.573, 11.226], [4.651, 5.566, 11.247], [1.554, 5.592, 11.237], [1.556, 7.494, 11.219], [-1.55, 5.581, 11.25], [-1.55, 7.476, 11.21], [-1.612, 3.101, 12.9], [1.588, 3.079, 12.91], [-4.646, 5.08, 13.058], [4.694, 5.029, 13.084], [1.472, 5.003, 13.018], [1.564, 8.142, 13.006], [-1.536, 8.078, 13.003], [-1.465, 5.024, 13.064], [-0.032, 2.466, 14.049], [-3.082, 2.864, 14.336], [3.093, 2.839, 14.338], [0.01, 7.795, 14.362], [2.87, 5.411, 15.077], [-2.922, 5.347, 15.148], [0.15, 5.023, 15.577], [1.089, 1.326, 16.109], [4.891, 4.838, 16.677], [-1.318, 2.984, 17.068], [-1.47, 6.734, 17.071], [2.111, 3.292, 17.55], [2.137, 6.459, 17.62], [-4.018, 4.559, 17.638], [-0.006, 7.995, 18.955], [0.179, 1.279, 18.68], [-0.094, 5.003, 18.765], [-2.256, 3.14, 19.88], [-2.425, 6.43, 19.733], [3.974, 4.736, 19.696], [1.191, 3.194, 20.525], [1.403, 6.418, 20.798], [-4.947, 4.692, 20.64], [-0.843, 7.809, 21.745], [-1.012, 1.431, 21.661], [-0.849, 5.041, 21.753], [-3.06, 3.129, 22.859], [-3.196, 6.433, 22.461], [3.13, 4.713, 22.748]]}, "structure_relaxed_in_r2scan": {"lattice_angstrom": [[6.212, 4.974, 0.0], [-6.212, 4.974, 0.0], [1.15, -1.281, 40.406]], "species": ["Zr", "Zr", "Zr", "Cu", "Cu", "Cu", "Zr", "Zr", "Zr", "Zr", "Zr", "Zr", "N", "N", "N", "Al", "Al", "Al", "N", "Al", "Al", "Al", "Al", "N", "N", "N", "N", "N", "N", "N", "Al", "Al", "Al", "Al", "Al", "Al", "Al", "N", "Al", "N", "N", "N", "N", "N", "N", "N", "Al", "Al", "Al", "Al", "Al", "N", "Al", "N", "Al", "N", "Al", "N", "Al", "N", "Al", "N", "Al", "N", "Al", "N", "Al", "N", "Al", "N", "Al", "N", "Al", "N", "Al", "N", "Al", "N", "Al", "N", "Al", "N", "Al", "N", "Al", "N", "Al", "N", "Al", "N", "Al", "N", "Al", "N", "Al", "N", "Al", "N", "Al", "N", "Al", "N", "Al", "N", "Al", "N", "Al", "N", "Al", "N", "Al", "N", "Al", "N", "Al", "N", "Al", "N", "Al", "N", "Al", "N", "Al", "N", "Al", "N", "Al", "N", "Al", "N", "Al", "Al", "Al", "Al", "N", "N", "N", "N", "Al", "Al", "N", "N", "Al", "N", "N", "Al", "Al", "Al", "N", "Al", "N", "N", "Al", "N", "Al", "Al", "N", "N", "N", "Al", "N", "Al", "N", "N", "Al", "Al", "Al", "N", "N", "Al", "Zr", "Zr", "Zr", "Zr", "Cu", "Cu", "Zr", "Cu", "Zr", "Zr", "Zr", "Zr", "Zr", "Zr", "Cu", "Cu", "Cu", "Zr", "Zr", "Zr", "Zr", "Zr", "Zr", "Cu", "Cu", "Cu", "Zr", "Zr", "Zr"], "cartesian_positions_angstrom": [[-0.99, 1.073, -17.05], [-0.948, 4.492, -17.158], [-0.588, 7.752, -16.41], [-2.848, 6.331, -16.122], [3.328, 4.097, -16.104], [-2.854, 2.681, -15.747], [0.895, 2.795, -15.517], [-4.579, 4.731, -14.409], [1.536, 5.613, -14.385], [4.88, 5.235, -14.151], [-1.482, 4.735, -14.143], [3.036, 2.654, -13.395], [-3.132, 5.543, -13.031], [-0.037, 5.773, -12.997], [3.118, 5.515, -12.995], [-0.022, 7.7, -13.015], [3.202, 7.467, -12.99], [0.018, 2.422, -12.926], [3.094, 3.093, -11.243], [-3.116, 4.997, -11.225], [0.007, 5.044, -11.232], [0.0, 9.961, -11.246], [3.112, 4.981, -11.195], [-3.095, 3.093, -11.19], [-0.006, 8.074, -11.152], [0.01, 3.136, -11.175], [-1.561, 5.581, -10.321], [-4.664, 5.587, -10.324], [1.561, 5.585, -10.315], [4.664, 5.583, -10.31], [-1.571, 7.472, -10.321], [1.559, 7.477, -10.308], [1.562, 2.509, -10.314], [-1.544, 2.508, -10.302], [-1.554, 4.99, -8.526], [-4.661, 4.99, -8.525], [1.554, 4.99, -8.521], [-1.561, 8.062, -8.521], [4.662, 4.986, -8.518], [1.556, 8.066, -8.515], [1.557, 3.091, -8.518], [-1.551, 3.092, -8.512], [-0.0, 5.578, -7.626], [-3.107, 5.577, -7.625], [0.002, 0.604, -7.622], [3.107, 5.578, -7.623], [-0.002, 7.477, -7.628], [0.002, 2.503, -7.621], [3.107, 7.477, -7.619], [-3.106, 7.475, -7.619], [-0.0, 4.989, -5.831], [0.001, 3.09, -5.828], [-3.106, 4.988, -5.831], [-3.106, 3.09, -5.826], [3.106, 4.988, -5.83], [3.106, 3.09, -5.826], [0.001, 0.014, -5.829], [-0.001, 8.062, -5.83], [-1.553, 2.501, -4.931], [4.659, 5.576, -4.931], [1.553, 7.475, -4.931], [1.553, 5.576, -4.931], [1.553, 2.501, -4.931], [-4.659, 5.576, -4.931], [-1.553, 7.475, -4.931], [-1.553, 5.576, -4.931], [1.553, 4.988, -3.138], [1.553, 3.089, -3.138], [-1.553, 4.988, -3.138], [-1.553, 3.089, -3.138], [4.659, 4.988, -3.138], [-1.553, 8.062, -3.138], [-4.659, 4.988, -3.138], [1.553, 8.062, -3.138], [0.0, 2.501, -2.242], [0.0, 0.602, -2.242], [-3.106, 2.501, -2.242], [3.106, 5.576, -2.242], [3.106, 2.501, -2.242], [-3.106, 5.576, -2.242], [0.0, 7.475, -2.242], [0.0, 5.576, -2.242], [3.106, 4.988, -0.448], [3.106, 3.089, -0.448], [0.0, 4.988, -0.448], [0.0, 3.089, -0.448], [0.0, 0.014, -0.448], [0.0, 8.062, -0.448], [-3.106, 4.988, -0.448], [-3.106, 3.089, -0.448], [1.553, 2.501, 0.448], [-4.659, 5.576, 0.448], [-1.553, 2.501, 0.448], [4.659, 5.576, 0.448], [-1.553, 7.475, 0.448], [-1.553, 5.576, 0.448], [1.553, 7.475, 0.448], [1.553, 5.576, 0.448], [4.659, 4.988, 2.242], [-1.553, 8.062, 2.242], [1.553, 4.988, 2.242], [1.553, 3.089, 2.242], [-4.659, 4.988, 2.242], [1.553, 8.062, 2.242], [-1.553, 4.988, 2.242], [-1.553, 3.089, 2.242], [3.106, 2.501, 3.138], [-3.106, 5.576, 3.138], [0.0, 2.501, 3.138], [0.0, 0.602, 3.138], [0.0, 7.475, 3.138], [0.0, 5.576, 3.138], [-3.106, 2.501, 3.138], [3.106, 5.576, 3.138], [0.0, 0.014, 4.931], [0.0, 8.062, 4.931], [3.106, 4.988, 4.931], [3.106, 3.089, 4.931], [-3.106, 4.988, 4.931], [-3.106, 3.089, 4.931], [0.0, 4.988, 4.931], [0.0, 3.089, 4.931], [-1.551, 7.474, 5.827], [-1.552, 5.575, 5.831], [1.554, 2.499, 5.824], [-4.659, 5.574, 5.834], [1.552, 7.474, 5.827], [1.553, 5.575, 5.832], [-1.554, 2.499, 5.825], [4.659, 5.574, 5.834], [-1.552, 4.986, 7.626], [4.658, 4.986, 7.631], [1.553, 4.986, 7.628], [-4.658, 4.987, 7.631], [-1.546, 8.062, 7.618], [1.55, 8.063, 7.618], [-1.557, 3.086, 7.615], [1.556, 3.086, 7.616], [-0.001, 2.499, 8.501], [3.098, 7.472, 8.51], [3.103, 5.574, 8.533], [-3.101, 5.574, 8.53], [-3.097, 7.473, 8.507], [-0.002, 0.599, 8.535], [-0.0, 5.577, 8.529], [0.003, 7.476, 8.524], [3.098, 4.984, 10.336], [-3.095, 4.979, 10.329], [-0.002, 3.095, 10.283], [-0.002, 9.949, 10.337], [-3.116, 3.088, 10.295], [3.119, 3.092, 10.291], [-0.003, 4.995, 10.326], [0.004, 8.06, 10.32], [1.562, 2.484, 11.138], [-1.563, 2.484, 11.151], [-4.648, 5.578, 11.207], [4.649, 5.571, 11.231], [1.547, 5.601, 11.24], [1.558, 7.504, 11.24], [-1.551, 5.584, 11.245], [-1.551, 7.48, 11.215], [-1.594, 3.074, 12.897], [1.575, 3.067, 12.885], [-4.625, 5.124, 13.064], [4.672, 5.069, 13.087], [1.416, 4.99, 13.029], [1.586, 8.2, 13.0], [-1.529, 8.118, 12.977], [-1.458, 5.011, 13.072], [-0.022, 2.463, 14.11], [-3.068, 2.885, 14.346], [3.091, 2.859, 14.302], [0.011, 7.82, 14.351], [2.792, 5.423, 15.023], [-2.876, 5.375, 15.137], [0.117, 5.124, 15.552], [1.268, 1.525, 16.13], [4.922, 5.043, 16.547], [-1.333, 3.133, 17.047], [-1.46, 6.987, 17.005], [2.118, 3.567, 17.492], [2.192, 6.572, 17.63], [-4.238, 4.489, 17.513], [-0.049, 7.983, 19.015], [0.355, 1.452, 18.535], [-0.143, 5.143, 18.702], [-2.272, 3.242, 19.862], [-2.557, 6.499, 19.551], [4.003, 4.815, 19.649], [1.195, 3.28, 20.44], [1.404, 6.483, 20.74], [-5.005, 4.813, 20.582], [-0.877, 7.879, 21.592], [-1.255, 1.434, 21.689], [-0.818, 5.125, 21.593], [-3.214, 3.184, 22.848], [-3.062, 6.433, 22.324], [2.994, 4.709, 22.771]]}}], "notes_on_the_results": {"notes": ["the search could add or remove atoms at the chemical potentials given, as if from a reservoir, and the interface energy includes what that gained; had the two crystals been their only source, with pure elements left over, the same cells would give 1.55 J/m², or less if those elements reacted in turn"]}, "run_times": ["structure search with the learned potential PET-MAD, 2 runs (199 to 211 atoms): 887 to 1,113 s each on 16 vCPUs (AMD EPYC).", "r²SCAN relaxation in our DFT code, 2 runs (199 to 211 atoms): 369 to 666 s each on 16 vCPUs (AMD EPYC).", "r²SCAN single point in our DFT code (211 atoms): 1,954 s on 16 vCPUs (AMD EPYC).", "r²SCAN single point in our DFT code (199 atoms): 700 s on 16 vCPUs (Intel Xeon)."]}